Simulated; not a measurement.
{"material": "amorphous SiO₂/largely crystalline HfO₂ with an oxide layer of 75% La and 25% Sm", "family": "dipole layers between amorphous silica and largely crystalline hafnia", "design": {"dopant": "La", "codopant": "Sm", "share": 25}, "added_cations_1e14_per_cm2": {"La": 5.44, "Sm": 1.81}, "method": "Learned potentials made this structure. NEP89 quenched the two films, and PET-MAD relaxed them, and then, with every mass set to 25 u, melted the middle of the stack at 5000 K, held it at 3200 K for 4.5 ps, cooled it to 1400 K in 9 ps and then to 100 K, and relaxed it. r²SCAN in our DFT code at 500 eV (PAW, Γ point, dipole correction) then relaxed it for up to 12 steps, towards 0.12 eV/Å. Atoms tagged 0 stayed where the potentials put them, and those tagged 2 moved as one body. The undoped stacks' and crystalline oxides' values were calculated beforehand in our DFT code, with the same PAW files. A threshold shift is the vacuum step of a blank, which is the same stack with a layer of HfO₂, less this stack's. The learned potential is poor for open 4f shells, so it melted Y in place of Sm, and only the DFT relaxation tells the two apart. There Sm is trivalent, with its 4f electrons held in the core, so their levels are left out of the gap.", "check_against_measurements": "This method missed its check: for six elements, differences between mean shifts were 0.32 V off, where 0.25 was allowed and predicting no change gives 0.44. That supports a large change's direction, and not its size. The other quantities are unchecked. No measured shift was compared for Sm.", "limits": "There is no silicon channel, gate metal or fixed charge, and the layer was put at the interface by hand. The potentials have no explicit long-range electrostatics. PET-MAD's energies favour large dipoles more than r²SCAN's do, so it probably exaggerates differences between layers. The slab's free faces can set its gap. The melt's height is fixed by an assumed volume for each oxide, which the added thickness mostly repeats.", "note": "This is one small glass. Its step scatters from glass to glass by 0.6 to 1.2 V, depending on the layer, so only the mean of many is a prediction. A state's shares are as our DFT code divides it among the atoms, and another division would give other shares.", "caution": "Some of these results are doubtful; see the notes after them.", "zero_of_the_shifts": "The blank only adds HfO₂ to HfO₂, which should shift nothing, yet its vacuum step lies 0.26 ± 0.05 V from that of the stack with no layer, for an unknown cause. So the zero of these shifts is unsure by about that much, and those from the blank were mostly more negative than the measured ones.", "threshold_shift_of_all_cells_V": {"mean": -0.629, "standard_error": 0.072, "cells": 127, "mean_from_the_stack_with_no_layer": -0.373}, "r2SCAN": {"vacuum_step_hafnia_less_silica_eV": -2.406, "slab_gap_eV": 3.314, "highest_filled_state_shares": {"O": 0.92, "Si": 0.0, "Hf": 0.01, "La": 0.0, "Sm": 0.06}, "lowest_empty_state_shares": {"O": 0.39, "Si": 0.0, "Hf": 0.61, "La": 0.0, "Sm": 0.0}, "threshold_shift_V": 0.407, "largest_force_left_eV_per_angstrom": 0.108, "dopants": {"La": {"effective_coordination_number": 4.91, "oxygen_bond_angstrom": 2.4, "share_of_its_oxygens_on_Si": 0.52, "share_of_its_oxygens_on_Hf": 0.41}, "Sm": {"effective_coordination_number": 4.85, "oxygen_bond_angstrom": 2.297, "share_of_its_oxygens_on_Si": 0.3, "share_of_its_oxygens_on_Hf": 0.6}}, "Si_O_Si_bridges": 43, "oxygens_on_one_Si": 10, "O_O_bonds": 0}, "HSE06_on_that_structure": {"vacuum_step_hafnia_less_silica_eV": -2.608, "slab_gap_eV": 4.241}, "structure_from_the_learned_potentials": {"cell_angstrom": [10.5, 10.5, 29.0], "elements": "O O O O Si O O Si O O O Si O O Si O O Si O O O O O O O O O O Si O Si O Si O O Si O Si O O O O Si O Si O O Si O O Si Si Si O O Si O O O O O Si Si O Si Si O Si Si Si O O O O O O O O O O O Hf Hf O Hf Hf O O O O O O O O O O O O O Hf O Hf O Hf O O O Hf O O O O Hf O O O O O Hf O Hf O Hf Hf Hf Hf Hf Hf Hf Hf O O O Hf Hf O O Hf O O O Hf O Hf O O O O La Sm La O O La O La La O La O Sm O O O", "tags": "10111101010011110011001101001001100010001001010101010111000000010100100111211111222121211122212122222212121112221111221211211111212212222222111211111111111111111111", "positions_angstrom": [[1.28, 1.981, 9.635], [8.316, 8.392, 5.201], [5.871, 3.957, 11.085], [4.335, 8.993, 18.499], [2.003, 2.587, 10.943], [9.537, 5.422, 11.952], [6.318, 6.711, 5.023], [4.825, 3.632, 9.923], [1.421, 1.264, 5.276], [6.213, 0.466, 10.37], [6.534, 1.057, 5.702], [5.37, 5.598, 5.714], [3.741, 0.401, 10.123], [4.437, 4.892, 9.048], [1.002, 9.055, 10.886], [0.959, 3.671, 11.547], [9.181, 1.003, 5.343], [1.27, 0.757, 8.574], [10.367, 7.915, 11.147], [9.147, 2.723, 12.324], [0.269, 9.429, 5.477], [5.67, 9.144, 5.509], [0.473, 10.179, 12.005], [3.43, 7.214, 9.256], [2.613, 5.385, 7.318], [3.444, 5.969, 11.781], [7.86, 4.992, 7.879], [8.038, 2.604, 7.059], [6.297, 7.695, 12.438], [3.978, 0.631, 5.477], [2.709, 4.539, 5.933], [9.083, 6.332, 9.594], [3.592, 7.283, 10.92], [3.137, 3.019, 6.23], [5.168, 0.045, 7.775], [8.206, 8.943, 8.102], [1.013, 9.876, 9.472], [0.126, 0.5, 5.86], [1.202, 4.577, 5.341], [2.591, 0.856, 7.647], [3.45, 3.247, 10.797], [9.595, 8.329, 7.523], [6.825, 8.054, 5.784], [7.801, 7.386, 11.777], [2.78, 1.459, 6.146], [5.134, 2.382, 8.942], [8.992, 4.563, 5.539], [9.175, 6.799, 11.121], [10.44, 6.802, 5.549], [8.82, 2.753, 15.085], [10.389, 5.257, 6.022], [1.371, 0.519, 13.085], [3.793, 6.082, 8.158], [2.278, 1.523, 12.167], [9.42, 3.782, 9.86], [9.278, 1.95, 13.798], [3.939, 5.173, 5.046], [8.042, 10.459, 7.536], [7.034, 8.044, 7.413], [0.086, 0.824, 7.472], [4.993, 6.322, 7.115], [9.786, 8.22, 5.908], [7.77, 4.099, 6.529], [8.252, 9.008, 9.673], [9.235, 4.966, 8.748], [5.033, 0.77, 9.244], [6.305, 4.276, 5.871], [5.329, 0.082, 6.152], [9.861, 3.916, 11.434], [7.97, 1.132, 6.424], [10.423, 5.112, 7.656], [2.467, 8.476, 11.285], [9.763, 7.113, 20.268], [4.733, 1.887, 18.187], [5.735, 7.154, 23.923], [9.319, 8.88, 18.414], [7.247, 3.663, 20.246], [7.3, 5.201, 18.184], [1.813, 7.242, 20.164], [4.641, 0.288, 20.349], [8.498, 1.903, 22.161], [1.778, 8.9, 23.55], [4.364, 0.151, 22.45], [2.546, 0.295, 16.794], [9.612, 3.653, 22.45], [5.932, 5.396, 19.797], [5.776, 5.397, 21.967], [7.791, 7.452, 16.437], [7.408, 2.208, 18.136], [2.853, 3.418, 16.374], [8.177, 7.149, 23.976], [2.925, 0.15, 23.974], [3.249, 5.401, 22.162], [5.878, 6.582, 13.515], [0.484, 7.152, 23.922], [2.186, 2.288, 18.832], [5.735, 3.65, 23.925], [0.527, 8.899, 21.964], [2.926, 3.65, 23.977], [1.777, 5.4, 23.549], [8.177, 0.15, 23.974], [7.03, 8.899, 23.551], [2.406, 10.184, 13.951], [1.778, 1.898, 23.55], [4.594, 7.068, 20.286], [0.526, 5.401, 21.963], [9.812, 0.18, 20.262], [0.493, 8.83, 19.716], [3.469, 7.265, 16.482], [3.248, 1.902, 22.161], [8.5, 8.9, 22.16], [8.497, 5.401, 22.16], [8.522, 7.015, 18.209], [10.126, 3.663, 20.308], [2.199, 5.177, 18.711], [6.994, 7.356, 19.497], [8.176, 3.652, 23.977], [5.776, 1.892, 21.968], [3.187, 7.136, 18.513], [0.525, 1.892, 21.966], [3.518, 3.711, 18.134], [7.035, 0.017, 19.497], [7.028, 1.899, 23.552], [5.8, 8.963, 19.887], [3.353, 0.342, 18.57], [0.641, 5.596, 19.894], [0.601, 1.716, 19.926], [8.597, 3.723, 18.781], [4.363, 3.652, 22.454], [6.051, 1.913, 19.773], [2.926, 7.15, 23.975], [5.776, 8.898, 21.967], [0.087, 8.293, 14.948], [9.614, 0.151, 22.448], [7.028, 5.4, 23.552], [3.248, 8.9, 22.16], [0.485, 3.652, 23.919], [4.364, 7.152, 22.451], [5.736, 0.152, 23.923], [0.484, 0.151, 23.922], [9.935, 2.102, 18.285], [8.616, 0.347, 17.981], [7.368, 0.009, 16.524], [9.614, 7.151, 22.448], [5.706, 4.246, 15.23], [4.692, 5.485, 18.163], [5.067, 7.972, 11.333], [6.55, 9.209, 13.006], [1.01, 1.998, 16.348], [1.871, 8.824, 15.84], [8.084, 10.353, 11.372], [8.52, 0.531, 13.675], [4.674, 3.677, 20.183], [5.689, 6.319, 15.978], [10.044, 0.13, 16.517], [4.743, 4.342, 12.975], [6.424, 2.072, 15.534], [0.406, 1.54, 13.941], [4.506, 0.117, 12.298], [9.844, 5.39, 18.295], [8.772, 9.244, 15.219], [1.557, 8.372, 18.02], [1.794, 10.482, 19.813], [5.29, 1.86, 13.555]]}, "structure_after_r2SCAN": {"cell_angstrom": [10.5, 10.5, 29.0], "elements": "O O O O Si O O Si O O O Si O O Si O O Si O O O O O O O O O O Si O Si O Si O O Si O Si O O O O Si O Si O O Si O O Si Si Si O O Si O O O O O Si Si O Si Si O Si Si Si O O O O O O O O O O O Hf Hf O Hf Hf O O O O O O O O O O O O O Hf O Hf O Hf O O O Hf O O O O Hf O O O O O Hf O Hf O Hf Hf Hf Hf Hf Hf Hf Hf O O O Hf Hf O O Hf O O O Hf O Hf O O O O La Sm La O O La O La La O La O Sm O O O", "tags": "10111101010011110011001101001001100010001001010101010111000000010100100111211111222121211122212122222212121112221111221211211111212212222222111211111111111111111111", "positions_angstrom": [[1.222, 2.004, 9.606], [8.316, 8.392, 5.201], [5.879, 3.892, 11.048], [4.047, 9.328, 18.297], [1.984, 2.664, 10.862], [9.57, 5.502, 11.937], [6.318, 6.711, 5.023], [4.839, 3.641, 9.865], [1.421, 1.264, 5.276], [6.166, 0.559, 10.315], [6.534, 1.057, 5.702], [5.37, 5.598, 5.714], [3.697, 0.476, 10.078], [4.485, 4.959, 9.074], [0.955, 9.084, 10.837], [0.991, 3.791, 11.468], [9.181, 1.003, 5.343], [1.27, 0.757, 8.574], [10.343, 7.948, 11.119], [9.15, 2.837, 12.225], [0.269, 9.429, 5.477], [5.67, 9.144, 5.509], [0.396, 10.266, 11.88], [3.403, 7.26, 9.198], [2.613, 5.385, 7.318], [3.405, 6.071, 11.7], [7.86, 4.992, 7.879], [8.038, 2.604, 7.059], [6.282, 7.795, 12.319], [3.978, 0.631, 5.477], [2.709, 4.539, 5.933], [9.105, 6.347, 9.564], [3.564, 7.386, 10.846], [3.137, 3.019, 6.23], [5.168, 0.045, 7.775], [8.206, 8.943, 8.102], [1.0, 9.868, 9.414], [0.126, 0.5, 5.86], [1.202, 4.577, 5.341], [2.591, 0.856, 7.647], [3.431, 3.297, 10.693], [9.595, 8.329, 7.523], [6.825, 8.054, 5.784], [7.717, 7.306, 11.686], [2.78, 1.459, 6.146], [5.103, 2.422, 8.84], [8.992, 4.563, 5.539], [9.144, 6.846, 11.08], [10.44, 6.802, 5.549], [8.893, 2.993, 14.982], [10.389, 5.257, 6.022], [1.297, 0.597, 12.955], [3.793, 6.082, 8.158], [2.221, 1.618, 12.093], [9.418, 3.792, 9.843], [9.195, 2.112, 13.699], [3.939, 5.173, 5.046], [8.042, 10.459, 7.536], [7.034, 8.044, 7.413], [0.086, 0.824, 7.472], [4.993, 6.322, 7.115], [9.786, 8.22, 5.908], [7.77, 4.099, 6.529], [8.234, 9.042, 9.682], [9.235, 4.966, 8.748], [4.988, 0.824, 9.191], [6.305, 4.276, 5.871], [5.329, 0.082, 6.152], [9.893, 4.023, 11.386], [7.97, 1.132, 6.424], [10.423, 5.112, 7.656], [2.434, 8.553, 11.24], [9.471, 7.433, 20.076], [4.465, 2.215, 17.96], [5.449, 7.5, 23.715], [9.037, 9.182, 18.248], [6.971, 3.979, 20.056], [7.023, 5.525, 18.021], [1.524, 7.565, 20.014], [4.34, 0.635, 20.142], [8.211, 2.248, 21.952], [1.491, 9.245, 23.341], [4.077, 0.496, 22.242], [2.232, 0.609, 16.592], [9.325, 3.998, 22.242], [5.655, 5.72, 19.611], [5.489, 5.743, 21.759], [7.48, 7.705, 16.305], [7.148, 2.516, 17.947], [2.536, 3.779, 16.19], [7.89, 7.494, 23.767], [2.639, 0.496, 23.766], [2.962, 5.746, 21.953], [5.761, 6.754, 13.432], [0.198, 7.498, 23.713], [1.924, 2.613, 18.645], [5.449, 3.996, 23.716], [0.241, 9.244, 21.756], [2.639, 3.996, 23.769], [1.49, 5.746, 23.341], [7.89, 0.495, 23.765], [6.743, 9.245, 23.342], [2.357, 10.239, 13.759], [1.491, 2.244, 23.341], [4.302, 7.402, 20.093], [0.239, 5.746, 21.755], [9.53, 0.518, 20.062], [0.222, 9.151, 19.522], [3.237, 7.496, 16.349], [2.962, 2.247, 21.952], [8.213, 9.245, 21.952], [8.21, 5.747, 21.951], [8.24, 7.323, 18.062], [9.839, 3.999, 20.111], [1.939, 5.492, 18.56], [6.69, 7.69, 19.312], [7.89, 3.997, 23.769], [5.489, 2.238, 21.759], [2.918, 7.435, 18.355], [0.239, 2.237, 21.757], [3.243, 4.028, 17.926], [6.749, 0.35, 19.338], [6.742, 2.244, 23.343], [5.509, 9.31, 19.676], [3.065, 0.676, 18.334], [0.361, 5.921, 19.691], [0.331, 2.041, 19.724], [8.32, 4.039, 18.591], [4.076, 3.997, 22.245], [5.767, 2.233, 19.564], [2.639, 7.495, 23.766], [5.49, 9.244, 21.759], [-0.229, 8.531, 14.663], [9.328, 0.497, 22.24], [6.742, 5.746, 23.343], [2.962, 9.246, 21.952], [0.199, 3.998, 23.711], [4.077, 7.498, 22.242], [5.449, 0.497, 23.715], [0.198, 0.496, 23.713], [9.669, 2.42, 18.1], [8.376, 0.626, 17.796], [7.045, 0.238, 16.423], [9.327, 7.496, 22.24], [5.519, 4.423, 15.127], [4.426, 5.777, 17.999], [5.034, 8.093, 11.242], [6.627, 9.291, 12.891], [0.696, 2.348, 16.176], [1.593, 9.013, 15.629], [8.119, 10.637, 11.186], [8.214, 0.851, 13.555], [4.393, 3.996, 19.997], [5.46, 6.535, 15.838], [9.732, 0.41, 16.332], [4.661, 4.454, 12.863], [6.265, 2.266, 15.389], [0.278, 1.539, 13.827], [4.452, 0.179, 12.237], [9.573, 5.713, 18.096], [8.372, 9.416, 14.961], [1.268, 8.631, 17.86], [1.498, 10.805, 19.573], [5.095, 1.984, 13.482]]}, "notes_on_the_results": {"known_limit": "Where our DFT code holds a lanthanide's 4f shell in the core, it uses pslibrary's PAW files with an added f projector. That projector was set by agreement with VASP, so a repeat in VASP isn't wholly independent. "}, "run_times": ["melt and quench of 2 cells with the learned potential PET-MAD, 64 runs (164 atoms): 2,258 to 6,462 s each on 4 vCPUs (AMD EPYC, Intel Xeon).", "r²SCAN relaxation in our DFT code, 128 runs (164 atoms): 135 to 974 s each on 16 vCPUs (AMD EPYC, Intel Xeon).", "HSE06 single point in our DFT code, 4 runs (164 atoms): 419 to 680 s each on 16 vCPUs (AMD EPYC, Intel Xeon)."]}